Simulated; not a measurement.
{"material": "amorphous SiO₂/largely crystalline HfO₂ with an oxide layer of 50% Ra and 50% Yb", "family": "dipole layers between amorphous silica and largely crystalline hafnia", "design": {"dopant": "Yb", "codopant": "Ra", "share": 50}, "added_cations_1e14_per_cm2": {"Ra": 3.63, "Yb": 3.63}, "method": "Learned potentials made this structure. NEP89 quenched the two films, and PET-MAD relaxed them, and then, with every mass set to 25 u, melted the middle of the stack at 5000 K, held it at 3200 K for 4.5 ps, cooled it to 1400 K in 9 ps and then to 100 K, and relaxed it. r²SCAN in VASP at 420 eV (PAW, Γ point, dipole correction) then relaxed it for up to 12 steps, towards 0.12 eV/Å. Atoms tagged 0 stayed where the potentials put them, and those tagged 2 moved as one body. A threshold shift is the vacuum step of a blank, which is the same stack with a layer of HfO₂, less this stack's. The learned potential is poor for open 4f shells, so it melted Lu in place of Yb, and only the DFT relaxation tells the two apart. There Yb is trivalent, with its 4f electrons held in the core, so their levels are left out of the gap. Our DFT code has no PAW file of Eu, Gd or Yb with 4f in the core, so VASP calculated these cells. The undoped ones are our DFT code's.", "check_against_measurements": "This method missed its check: for six elements, differences between mean shifts were 0.32 V off, where 0.25 was allowed and predicting no change gives 0.44. That supports a large change's direction, and not its size. The other quantities are unchecked. No measured shift was compared for Ra. No measured shift was compared for Yb.", "limits": "There is no silicon channel, gate metal or fixed charge, and the layer was put at the interface by hand. The potentials have no explicit long-range electrostatics. PET-MAD's energies favour large dipoles more than r²SCAN's do, so it probably exaggerates differences between layers. The slab's free faces can set its gap. The melt's height is fixed by an assumed volume for each oxide, which the added thickness mostly repeats.", "note": "This is one small glass. Its step scatters from glass to glass by 0.6 to 1.2 V, depending on the layer, so only the mean of many is a prediction. A state's shares are of its weight inside VASP's PAW spheres, and another division would give other shares.", "zero_of_the_shifts": "The blank only adds HfO₂ to HfO₂, which should shift nothing, yet its vacuum step lies 0.26 ± 0.05 V from that of the stack with no layer, for an unknown cause. So the zero of these shifts is unsure by about that much, and those from the blank were mostly more negative than the measured ones.", "threshold_shift_of_all_cells_V": {"mean": -0.791, "standard_error": 0.085, "cells": 128, "mean_from_the_stack_with_no_layer": -0.526}, "r2SCAN": {"vacuum_step_hafnia_less_silica_eV": -1.008, "slab_gap_eV": 4.357, "highest_filled_state_shares": {"O": 0.9, "Si": 0.0, "Hf": 0.05, "Yb": 0.05, "Ra": 0.0}, "lowest_empty_state_shares": {"O": 0.27, "Si": 0.01, "Hf": 0.52, "Yb": 0.04, "Ra": 0.15}, "threshold_shift_V": 0.212, "largest_force_left_eV_per_angstrom": 0.187, "dopants": {"Ra": {"effective_coordination_number": 5.2, "oxygen_bond_angstrom": 2.788, "share_of_its_oxygens_on_Si": 0.42, "share_of_its_oxygens_on_Hf": 0.63}, "Yb": {"effective_coordination_number": 5.85, "oxygen_bond_angstrom": 2.223, "share_of_its_oxygens_on_Si": 0.33, "share_of_its_oxygens_on_Hf": 0.67}}, "Si_O_Si_bridges": 44, "oxygens_on_one_Si": 8, "O_O_bonds": 0}, "structure_from_the_learned_potentials": {"cell_angstrom": [10.5, 10.5, 30.0], "elements": "O Si O O Si O O O Si O O O Si Si O O Si O O Si Si Si O O O O O O O Si Si O O Si O Si Si O Si O O O O O O O Si O O Si O Si O Si O Si O O O Si O O O Si O O Si Si O O O O O O Hf O O Hf O Hf O Hf O O Hf O O O O O O Hf O O Hf Hf O O Hf O Hf O O O O O O Hf Hf Hf O Hf O Hf Hf O Hf O O O O Hf O O O Hf Hf O O Hf O O O Hf O O Hf O O O Hf O O O O Yb O Ra O Yb Ra O O O Yb Ra O O Ra O O Yb", "tags": "111010011110011110000000011011011100110100001000111110100110100100001011222122221211212122112121111122112111112221121122112212211222121112221221111111111111111111", "positions_angstrom": [[1.544, 9.975, 11.618], [1.969, 0.955, 11.145], [5.962, 6.164, 9.349], [5.727, 4.44, 7.549], [4.099, 7.537, 12.024], [9.86, 3.636, 6.149], [4.069, 10.345, 7.887], [7.846, 6.35, 13.39], [3.511, 2.921, 12.855], [6.844, 3.846, 9.896], [2.689, 6.812, 12.333], [3.89, 1.062, 5.545], [5.192, 7.603, 6.333], [5.795, 1.593, 11.236], [0.937, 5.58, 10.761], [3.134, 5.891, 9.411], [1.615, 6.469, 9.524], [2.062, 2.992, 5.898], [9.553, 6.292, 6.307], [6.739, 4.906, 8.706], [4.602, 10.347, 6.342], [10.162, 10.208, 6.775], [0.714, 2.523, 8.085], [4.682, 3.587, 5.461], [3.867, 2.398, 7.804], [9.643, 9.522, 10.453], [4.853, 2.757, 11.89], [0.279, 1.008, 5.977], [8.923, 2.301, 9.387], [8.506, 8.642, 9.64], [3.622, 2.554, 6.184], [1.329, 7.992, 10.014], [6.718, 8.8, 13.436], [6.454, 7.188, 13.577], [6.201, 0.14, 6.51], [4.479, 6.776, 9.177], [0.476, 8.862, 11.139], [0.629, 1.606, 10.51], [4.22, 1.172, 8.83], [3.109, 1.01, 10.004], [7.399, 4.626, 5.573], [4.439, 8.884, 5.635], [8.222, 4.952, 8.02], [5.248, 6.187, 5.538], [5.595, 1.368, 9.647], [1.017, 6.368, 8.014], [5.783, 4.693, 5.956], [9.318, 7.638, 8.643], [2.674, 4.252, 12.446], [1.678, 5.521, 12.297], [4.155, 8.85, 13.021], [5.439, 9.838, 13.378], [2.505, 1.691, 12.485], [8.778, 4.847, 6.473], [5.593, 0.247, 12.064], [7.301, 9.563, 7.012], [8.658, 9.953, 6.234], [3.994, 2.972, 14.379], [10.443, 7.941, 12.339], [10.303, 7.266, 7.398], [7.361, 1.997, 11.497], [10.142, 0.188, 8.329], [4.367, 7.405, 7.703], [8.131, 3.094, 10.528], [7.586, 9.566, 8.615], [0.325, 8.695, 6.744], [10.347, 1.604, 9.096], [0.586, 2.57, 6.47], [8.877, 4.136, 11.477], [6.732, 8.081, 6.61], [7.898, 7.624, 10.712], [4.338, 7.841, 10.444], [8.796, 9.36, 22.525], [5.297, 6.637, 22.724], [1.798, 8.111, 24.11], [7.016, 0.008, 20.824], [3.539, 1.716, 24.534], [0.044, 0.275, 23.004], [5.29, 4.108, 22.527], [0.044, 5.524, 23.01], [1.458, 7.667, 19.271], [5.299, 8.111, 24.114], [3.516, 2.696, 20.576], [7.071, 2.749, 20.418], [7.045, 0.273, 23.011], [6.933, 8.022, 20.547], [7.043, 1.713, 24.539], [0.235, 6.118, 16.98], [0.047, 9.407, 24.477], [1.795, 6.637, 22.722], [0.054, 10.221, 20.831], [8.827, 3.757, 20.471], [1.794, 1.388, 22.718], [9.091, 2.574, 18.598], [8.791, 2.86, 24.115], [1.97, 9.21, 20.429], [3.562, 0.053, 20.822], [5.447, 5.165, 18.85], [8.006, 3.878, 17.154], [0.027, 2.542, 20.768], [1.791, 2.859, 24.111], [7.05, 9.407, 24.487], [3.553, 5.179, 20.874], [3.499, 6.147, 16.898], [3.547, 6.967, 24.534], [5.142, 10.38, 18.721], [5.814, 7.006, 15.052], [5.28, 3.806, 20.352], [0.056, 1.206, 19.253], [7.162, 6.496, 19.214], [0.044, 1.712, 24.535], [3.545, 5.524, 23.009], [8.796, 6.638, 22.723], [3.498, 1.331, 19.0], [1.795, 3.79, 20.448], [8.794, 1.39, 22.721], [0.078, 6.255, 18.912], [5.47, 7.592, 18.325], [3.549, 9.409, 24.485], [0.048, 6.965, 24.538], [9.05, 7.612, 19.272], [8.634, 9.246, 20.418], [5.302, 9.358, 22.529], [5.295, 1.386, 22.725], [1.653, 2.448, 18.762], [8.798, 8.111, 24.111], [7.044, 5.523, 23.012], [6.008, 4.131, 16.109], [9.099, 3.988, 15.632], [3.544, 0.274, 23.008], [7.035, 4.155, 24.488], [1.801, 9.358, 22.524], [1.775, 10.433, 18.849], [5.291, 2.861, 24.113], [5.135, 2.527, 18.662], [7.091, 5.266, 20.876], [5.297, 9.197, 20.346], [8.786, 4.11, 22.53], [7.049, 6.963, 24.539], [1.792, 4.108, 22.528], [5.471, 5.946, 16.717], [0.037, 4.155, 24.484], [3.54, 4.158, 24.485], [1.792, 5.025, 18.877], [5.243, 0.156, 14.749], [9.234, 6.28, 11.646], [7.147, 1.994, 16.84], [3.792, 9.148, 16.51], [3.457, 1.237, 16.95], [5.131, 2.061, 16.04], [7.374, 3.692, 13.727], [8.883, 10.484, 18.872], [5.361, 6.609, 12.513], [3.673, 8.047, 20.479], [7.022, 1.251, 18.856], [9.725, 7.278, 15.082], [0.449, 5.515, 13.322], [7.465, 6.038, 17.179], [1.681, 4.059, 16.294], [8.767, 5.006, 18.892], [0.037, 5.203, 20.833], [3.487, 6.412, 19.124]]}, "structure_after_r2SCAN": {"cell_angstrom": [10.5, 10.5, 30.0], "elements": "O Si O O Si O O O Si O O O Si Si O O Si O O Si Si Si O O O O O O O Si Si O O Si O Si Si O Si O O O O O O O Si O O Si O Si O Si O Si O O O Si O O O Si O O Si Si O O O O O O Hf O O Hf O Hf O Hf O O Hf O O O O O O Hf O O Hf Hf O O Hf O Hf O O O O O O Hf Hf Hf O Hf O Hf Hf O Hf O O O O Hf O O O Hf Hf O O Hf O O O Hf O O Hf O O O Hf O O O O Yb O Ra O Yb Ra O O O Yb Ra O O Ra O O Yb", "tags": "111010011110011110000000011011011100110100001000111110100110100100001011222122221211212122112121111122112111112221121122112212211222121112221221111111111111111111", "positions_angstrom": [[1.531, 9.943, 11.61], [1.961, 0.917, 11.132], [5.968, 6.171, 9.332], [5.727, 4.44, 7.549], [4.099, 7.46, 12.02], [9.86, 3.636, 6.149], [4.069, 10.345, 7.887], [7.82, 6.147, 13.393], [3.554, 2.841, 12.856], [6.825, 3.818, 9.868], [2.693, 6.744, 12.345], [3.89, 1.062, 5.545], [5.192, 7.603, 6.333], [5.853, 1.489, 11.222], [0.969, 5.518, 10.749], [3.143, 5.878, 9.392], [1.616, 6.439, 9.528], [2.062, 2.992, 5.898], [9.553, 6.292, 6.307], [6.739, 4.906, 8.706], [4.602, 10.347, 6.342], [10.162, 10.208, 6.775], [0.714, 2.523, 8.085], [4.682, 3.587, 5.461], [3.867, 2.398, 7.804], [9.64, 9.502, 10.46], [4.932, 2.612, 11.962], [0.279, 1.008, 5.977], [8.917, 2.303, 9.313], [8.503, 8.614, 9.655], [3.622, 2.554, 6.184], [1.316, 7.953, 10.025], [6.758, 8.619, 13.432], [6.453, 7.009, 13.56], [6.201, 0.14, 6.51], [4.479, 6.776, 9.177], [0.46, 8.813, 11.158], [0.615, 1.586, 10.514], [4.22, 1.172, 8.83], [3.096, 0.993, 9.987], [7.399, 4.626, 5.573], [4.439, 8.884, 5.635], [8.222, 4.952, 8.02], [5.248, 6.187, 5.538], [5.598, 1.347, 9.631], [1.017, 6.368, 8.014], [5.783, 4.693, 5.956], [9.318, 7.638, 8.643], [2.769, 4.19, 12.388], [1.712, 5.424, 12.282], [4.195, 8.775, 13.009], [5.532, 9.711, 13.307], [2.516, 1.64, 12.464], [8.778, 4.847, 6.473], [5.735, 0.08, 11.966], [7.301, 9.563, 7.012], [8.658, 9.953, 6.234], [3.94, 2.86, 14.407], [10.445, 7.891, 12.356], [10.303, 7.266, 7.398], [7.416, 1.929, 11.42], [10.142, 0.188, 8.329], [4.367, 7.405, 7.703], [8.13, 3.077, 10.47], [7.586, 9.566, 8.615], [0.325, 8.695, 6.744], [10.347, 1.604, 9.096], [0.586, 2.57, 6.47], [8.907, 4.097, 11.405], [6.732, 8.081, 6.61], [7.951, 7.558, 10.724], [4.333, 7.822, 10.449], [8.871, 8.826, 22.349], [5.372, 6.104, 22.549], [1.873, 7.578, 23.934], [7.094, -0.467, 20.635], [3.614, 1.182, 24.358], [0.119, -0.259, 22.828], [5.365, 3.574, 22.352], [0.119, 4.99, 22.835], [1.506, 7.159, 19.273], [5.374, 7.577, 23.939], [3.593, 2.222, 20.38], [7.114, 2.287, 20.214], [7.12, -0.26, 22.836], [7.047, 7.56, 20.489], [7.118, 1.179, 24.363], [0.306, 5.928, 16.903], [0.122, 8.873, 24.302], [1.87, 6.103, 22.546], [0.122, 9.764, 20.668], [8.896, 3.254, 20.315], [1.869, 0.854, 22.542], [9.128, 2.094, 18.488], [8.866, 2.326, 23.939], [2.057, 8.759, 20.278], [3.644, -0.426, 20.651], [5.555, 4.736, 18.683], [8.073, 3.472, 17.084], [0.084, 2.042, 20.622], [1.866, 2.325, 23.936], [7.125, 8.873, 24.312], [3.624, 4.683, 20.701], [3.644, 5.898, 16.811], [3.622, 6.434, 24.358], [5.224, 9.949, 18.545], [5.849, 6.839, 15.058], [5.336, 3.345, 20.158], [0.124, 0.737, 19.096], [7.255, 6.067, 19.158], [0.118, 1.179, 24.359], [3.62, 4.99, 22.833], [8.871, 6.104, 22.548], [3.562, 0.86, 18.809], [1.859, 3.293, 20.262], [8.869, 0.856, 22.546], [0.152, 5.797, 18.808], [5.608, 7.209, 18.368], [3.624, 8.876, 24.31], [0.123, 6.431, 24.363], [9.133, 7.14, 19.204], [8.713, 8.795, 20.26], [5.377, 8.824, 22.353], [5.37, 0.852, 22.549], [1.7, 1.95, 18.645], [8.873, 7.577, 23.936], [7.119, 4.989, 22.837], [6.174, 3.847, 15.99], [9.302, 3.585, 15.694], [3.619, -0.26, 22.832], [7.11, 3.622, 24.313], [1.876, 8.825, 22.349], [1.84, 9.934, 18.669], [5.366, 2.328, 23.938], [5.18, 2.103, 18.447], [7.161, 4.763, 20.737], [5.389, 8.684, 20.119], [8.86, 3.576, 22.355], [7.124, 6.43, 24.364], [1.866, 3.574, 22.352], [5.596, 5.628, 16.644], [0.112, 3.622, 24.309], [3.615, 3.625, 24.31], [1.832, 4.549, 18.703], [5.367, 0.067, 14.643], [9.264, 6.218, 11.757], [7.217, 1.628, 16.683], [3.828, 8.781, 16.245], [3.494, 0.848, 16.798], [5.144, 1.821, 15.987], [7.646, 3.373, 13.71], [8.957, 9.987, 18.664], [5.341, 6.501, 12.489], [3.745, 7.598, 20.322], [7.083, 0.783, 18.672], [9.333, 7.177, 15.418], [0.492, 5.377, 13.31], [7.584, 5.763, 17.096], [1.64, 3.856, 15.99], [8.836, 4.549, 18.766], [0.105, 4.675, 20.691], [3.5, 5.972, 18.99]]}, "run_times": ["melt and quench of 2 cells with the learned potential PET-MAD, 64 runs (162 atoms): 2,057 to 6,083 s each on 4 vCPUs (AMD EPYC, Intel Xeon).", "r²SCAN relaxation in VASP, 128 runs (162 atoms): 1,213 to 7,098 s each on 16 vCPUs (AMD EPYC, Intel Xeon).", "HSE06 single point in VASP, 4 runs (162 atoms): 1,849 to 2,240 s each on 16 vCPUs (AMD EPYC, Intel Xeon)."]}